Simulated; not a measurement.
{"formula": "Ba2Co12Si7", "space_group": "P-6", "property": "magnetic ground state among collinear orders", "method": {"name": "r²SCAN", "program": "dft", "known_error": "On metals of V to Ni other than oxides and halides in our tests, it told rightly whether a magnet has a net moment or is an antiferromagnet in 82 of 96, made strong magnets' net moments 14% too large on average, and gave moments to 13 of 22 that have no magnetic order. Its competing phases and elements may have used any of our builds. Put on one zero, their energies agreed within 0.13 meV per atom in nine of ten, but about one magnetic run in fifty ended in another state."}, "notes": ["The moments are spins alone, and a site's is that within a sphere whose radius is about 0.4 of its atom's shortest bond.", "A label such as Ba1 counts that element's sites, in the structure's order.", "The polarisation is averaged over about 0.1 eV.", "Moments that are too large can reverse the polarisation's sign, as they do in iron.", "r²SCAN puts the magnetic metals Cr, Fe and Co too low in energy beside many of their compounds, so one that has been made can seem unstable, most of all where that element is among its competing phases.", "In our tests r²SCAN made most magnetic metals' net moments too large, a few by over half. A weak moment can be several times too large, and even a large one may not be real."], "caution": "Some of these results are doubtful; see the notes after them.", "structure": {"cell": {"a": 9.294, "c": 3.785}, "sites": [["Ba", "1a", 0, 0, 0], ["Ba", "1d", "1/3", "2/3", 0.5], ["Co", "3j", 0.1074, 0.3874, 0], ["Co", "3j", 0.3974, 0.1914, 0], ["Co", "3k", 0.0367, 0.7518, 0.5], ["Co", "3k", 0.5746, 0.139, 0.5], ["Si", "1e", "2/3", "1/3", 0], ["Si", "3j", 0.0355, 0.6102, 0], ["Si", "3k", 0.2867, 0.0368, 0.5]], "relaxed_in": "r²SCAN", "starting_structure": "a guess, made by putting other elements into a known structure and scaling its cell"}, "values": {"magnetic_order": "ferromagnetic", "kind_of_order_is_decided_in_this_method": true, "net_moment_μB_per_formula_unit": 7.83, "magnetisation_T": 0.32, "site_moments_μB": {"Ba1": -0.06, "Co1": 1.02, "Co2": 0.36, "Co3": 0.44, "Co4": 1.29, "Si1": -0.05, "Si3": -0.04}, "spin_polarisation_at_fermi_level_percent": 10, "list_of_orders": [{"order": "parallel spins", "energy_meV_per_magnetic_atom": 0}, {"order": "spins opposed in half of the Co2–Co4 pairs at 2.71 Å", "energy_meV_per_magnetic_atom": 15.0}, {"order": "spins opposed in 1/3 of the Co2–Co4 pairs at 2.71 Å", "energy_meV_per_magnetic_atom": 33}, {"order": "no moments", "energy_meV_per_magnetic_atom": 134}]}, "ground_state": {"method": "r²SCAN", "program": "dft", "energy_above_hull_meV_per_atom": 207}, "notes_on_the_results": {"notes": ["By their coarse meshes of k-points, the list's energies can be several meV off.", "This is the lowest state found from 14 collinear starts. The list's distances and energies, per magnetic atom, are from rougher runs with fewer k-points, on the structure relaxed from parallel spins. With the two compared states relaxed and with the full k-points, the best other state lies 4.1 meV per magnetic atom higher. The atoms that count as magnetic here are half of the Co."]}}